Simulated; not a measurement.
{"formula": "TbCo2In", "space_group": "Pmma", "property": "magnetic moments under pressure", "method": {"name": "r²SCAN, from cells of slightly less and more volume with the shape and atoms relaxed, at 0 K", "program": "our DFT code", "known_error": "In our tests of r²SCAN on three strongly magnetic metals, the net moment's fall with pressure was within 12% of the measured one in two of them, but three times too small in YFe₂, and in 29 crystals whose d ln m/d ln V was 1 or more, another meta-GGA found no magnetic order in half, and typically differed by a factor of two in the rest; none of those tests used our PAW files with 4f in the core."}, "notes": ["The remaining notes are on the crystal's structure and ground state.", "Tb is calculated as trivalent, with its 4f electrons held in the core, so their moment and levels are left out. Its PAW file is pslibrary's, regenerated with an added f projector that was set by agreement with VASP.", "r²SCAN puts the magnetic metals Cr, Fe and Co too low in energy beside many of their compounds, so one that has been made can seem unstable, most of all where that element is among its competing phases.", "r²SCAN can give a metal moments that are too large, or that the real one lacks, and can choose the wrong order."], "caution": "Some of these results are doubtful; see the notes after them.", "structure": {"cell": {"a": 4.987, "b": 3.993, "c": 7.292}, "sites": [["Tb", "2e", 0.25, 0, 0.2904], ["Co", "2b", 0, 0.5, 0], ["Co", "2e", 0.25, 0, 0.918], ["In", "2f", 0.25, 0.5, 0.6493]], "relaxed_in": "r²SCAN", "starting_structure": "a calculated one from the Materials Project"}, "values": {"log_moment_slope_with_log_volume": 0.55, "hydrostatic_bulk_modulus_GPa": 96.2}, "ground_state": {"method": "r²SCAN", "program": "our DFT code", "energy_above_hull_meV_per_atom": 16, "magnetic_order_without_4f_moments": "antiferromagnetic", "kind_of_order_is_decided_in_this_method": false}, "notes_on_the_results": {"notes": ["With 2% less and more volume (steps of 0.02 in ln V), and the shape and atoms relaxed, in the same magnetic order, the pressure changes by +2.02 and −1.83 GPa, which is a bulk modulus of 96.2 GPa. Each 1% of volume changes a by 0.35%, b by 0.23% and c by 0.43%.", "The integral of the spin density's size, which is 1.05 μB per atom, changes by −1.12% when squeezed and by +1.07% when stretched, so d ln m/d ln V is 0.55.", "Its elastic constants didn't settle whether the structure is mechanically stable, and these results are for it with its symmetry kept.", "The remaining notes are on the crystal's structure and ground state.", "The magnetic order is undecided, since the lowest states are too close to rank with confidence."]}, "run_times": {"this_property": ["Our DFT code, r²SCAN relaxation in a fixed cell, 8 runs (16 atoms, 330 k-points, spin-polarised): from 36 s (2 steps) to 75 s (4 steps) on 16 vCPUs (AMD EPYC), summing to 6.9 min."]}}